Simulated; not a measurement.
{"formula": "LaRhIn2", "space_group": "Cmcm", "property": "orbital make-up of the electronic states", "method": {"name": "r²SCAN, with Löwdin's projections of the states", "program": "our DFT code", "known_error": "In our tests on 61 crystals, our DFT code and VASP agreed within 0.05 eV on a centre and 1 point on a share nine times in ten, but another choice of orbitals often changes a share by 10 to 60% of itself, and typically moves a centre by 0.1 eV, or by 0.3 for an early metal's d and 0.7 for a metal's p."}, "notes": ["Our DFT code projects the states on free atoms' orbitals, made orthogonal by Löwdin's method, and our own script averages over energy, so counts and shares are approximate.", "A shell's centre is the mean energy of the middle 80% of its filled states, over all its element's atoms, and its marks are the means around their 10% and 90% points. Its count includes its share of the bonds, so a formally empty shell has one too.", "Energies are from the Fermi level, and states are counted down to −12 eV, or −17 for La 5d, In 5s and In 5p. A shell may have gaps between its marks, so its centre is a mean and needn't be a level. Weight in a distant band can pull a mark far out, and the centre too.", "Densities of states are of both spins, and are converged to about 5%, except beside narrow peaks and in dips. Those at the Fermi level are averaged over about 0.1 eV, so beside a steep edge they take in its tail.", "The rest of the states lies in shells that aren't named, such as most elements' outer s, or in no orbital, as between the atoms. Most metals' empty p shells aren't projected on, so their neighbours' counts and shares take in part of that weight.", "The d shell of La is wide enough to take in part of the neighbours' states, so its weight in the filled states and at the Fermi level can be too high.", "The f shell of La is empty in the free atom, so its count is mixed in from other states, and its weight in the filled states and at the Fermi level depends much on the projection.", "These states are calculated without spin–orbit coupling, which would split In 5p."], "structure": {"cell": {"a": 4.582, "b": 10.181, "c": 7.968}, "sites": [["La", "4c", 0, 0.0605, 0.25], ["Rh", "4c", 0, 0.7997, 0.25], ["In", "8f", 0, 0.3494, 0.0496]], "relaxed_in": "r²SCAN", "starting_structure": "a measured one from the Crystallography Open Database"}, "values": {"filled_shells": {"La 5d": {"electrons_per_atom": 2.1, "centre_eV": -2.75, "lower_mark_eV": -6.3, "upper_mark_eV": -0.5}, "La 4f": {"electrons_per_atom": 0.2, "centre_eV": -1.88, "lower_mark_eV": -3.7, "upper_mark_eV": -0.5}, "Rh 4d": {"electrons_per_atom": 8.4, "centre_eV": -2.5, "lower_mark_eV": -3.7, "upper_mark_eV": -1.3}, "In 5s": {"electrons_per_atom": 1.1, "centre_eV": -6.15, "lower_mark_eV": -7.9, "upper_mark_eV": -2.7}, "In 5p": {"electrons_per_atom": 2.0, "centre_eV": -2.81, "lower_mark_eV": -6.3, "upper_mark_eV": -0.7}}, "states_at_the_fermi_level_per_eV_per_atom": 0.4, "mean_states_per_eV_per_atom_in_ranges_from_the_fermi_level": {"−1.5 to 0 eV": 0.5, "−0.3 to 0 eV": 0.4, "0 to 0.3 eV": 0.43, "0 to 1.5 eV": 0.57}, "shares_at_the_fermi_level_percent": {"La 5d": 32, "In 5p": 32, "Rh 4d": 17, "In 5s": 7, "La 4f": 4, "the rest": 8}, "states_at_the_fermi_level_per_eV_per_atom_of_its_element": {"La 5d": 0.52, "La 4f": 0.057, "Rh 4d": 0.27, "In 5s": 0.056, "In 5p": 0.25}}, "ground_state": {"method": "r²SCAN", "program": "our DFT code", "energy_above_hull_meV_per_atom": 0, "magnetic_order": "none"}, "notes_on_the_results": {"notes": ["Within 1.5 eV of the Fermi level the density of states, per eV and atom and averaged over about 0.1 eV, is highest (1.10) at the upper end of that range. Within 1.5 eV of the Fermi level it is lowest (0.37) at −0.35 eV."]}, "run_times": {"this_property": ["Our DFT code, r²SCAN single point with density of states (8 atoms, 405 k-points, 2,304-point k-mesh for the density of states): 23 s on 16 vCPUs (AMD EPYC)."]}}